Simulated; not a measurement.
{"formula": "Na6Pb3P4S16", "space_group": "R3m", "property": "relaxed structure and formation energy", "method": {"name": "r²SCAN", "program": "dft", "known_error": "On compounds other than oxides and halides in our tests, it missed measured formation enthalpies by 0.06 eV per atom and volumes by 1.6% on average. Its competing phases and elements may have used one too. Put on one zero, their energies agreed within 0.13 meV per atom in nine of ten, but about one magnetic run in fifty ended in another state."}, "notes": ["A learned potential took the relaxation's first steps, and DFT finished it. No distortion of lower symmetry was looked for, except any that an order of spins or orbitals brings, so the crystal may be unstable against one.", "The values with spin–orbit coupling rest on a further run, with no atom moved. All the others leave it out. In our tests on four compounds of Pb, formation energies lay 0.12 eV per atom below measured enthalpies on average without the coupling, and 0.03 below with it.", "The hull is built from a list of measured and predicted phases of these elements, in the same method. Most of those were relaxed by a learned potential and then loosely by DFT, which in a few left the potential's cell as it was.", "Without spin–orbit coupling, which lowers free atoms of Tl, Pb, Bi and Po, the cohesive energy is too high.", "A label such as P1 counts that element's sites, in the structure's order.", "The formation energy is relative to bcc Na, fcc Pb, black P (measured enthalpies usually start from red P or else from white P, which lies higher) and orthorhombic S₈.", "Our list of phases has no other structure of this formula, so none was compared.", "The gap in r²SCAN is typically 20 to 30% too narrow, by our tests.", "With spin–orbit coupling a gap in r²SCAN is usually too narrow, so it needn't be nearer the real one than the gap without."], "structure": {"cell": {"a": 19.495, "c": 6.202}, "sites": [["Na", "18c", 0.0207, 0.2365, 0], ["Pb", "9b", 0.2448, 0.7552, 0.1314], ["P", "3a", 0, 0, 0.7834], ["P", "9b", 0.1581, 0.8419, 0.4397], ["S", "3a", 0, 0, 0.4536], ["S", "9b", 0.0991, 0.9009, 0.3648], ["S", "9b", 0.169, 0.831, 0.7642], ["S", "9b", 0.2755, 0.7245, 0.5563], ["S", "18c", 0.0973, 0.3661, 0.3007]], "relaxed_in": "r²SCAN", "before_relaxation": {"source": "a measured one from the Crystallography Open Database", "space_group": "R3m", "cell": {"a": 19.453, "c": 6.172}, "sites": [["Na", "18c", 0.0209, 0.2363, 0], ["Pb", "9b", 0.2446, 0.7554, 0.1315], ["P", "3a", 0, 0, 0.7829], ["P", "9b", 0.1578, 0.8422, 0.4423], ["S", "3a", 0, 0, 0.4515], ["S", "9b", 0.0988, 0.9012, 0.3718], ["S", "9b", 0.1695, 0.8305, 0.7684], ["S", "9b", 0.2753, 0.7247, 0.5586], ["S", "18c", 0.0967, 0.3657, 0.3006]]}}, "values": {"formation_energy_eV_per_atom": -0.841, "energy_above_hull_meV_per_atom": 0, "cohesive_energy_eV_per_atom": 3.45, "band_gap_eV": 2.69, "gap_is_direct": true, "least_direct_gap_eV": 2.69, "density_g_per_cm3": 3.41, "volume_Å3_per_atom": 23.46, "magnetic_order": "none", "formation_energy_with_spin_orbit_eV_per_atom": -0.815, "band_gap_with_spin_orbit_eV": 2.33, "least_direct_gap_with_spin_orbit_eV": 2.36, "dimensions_of_bonding": 3, "is_polar": true, "nearest_neighbours_Å": {"P–S": 2.04, "Na–S": 2.81, "Pb–S": 2.83}, "neighbours": {"Na": "6 S at 2.81 to 3.21 Å [1 more S at 3.78 Å]", "Pb": "6 S at 2.83 to 3.24 Å [1 more S at 3.43 Å]", "P1 and P2": "4 S at 2.04 to 2.06 Å", "S1": "1 P at 2.05 Å and 3 Pb at 2.99 Å", "S2": "1 P at 2.04 Å, 2 Na at 3.03 Å and 2 Pb at 3.24 Å", "S3": "1 P at 2.05 Å and 4 Na (2 at 2.95 and 2 at 3.21 Å)", "S4 and S5": "1 P at 2.06 Å, 1 Pb at 2.83 to 2.87 Å and 2 Na at 2.81 to 3.10 Å"}, "shortest_distances_of_other_pairs_Å": {"Pb–P": 3.5, "Na–P": 3.59, "Na–Na": 3.8, "Na–Pb": 3.88}, "lowest_mixture_of_other_formulas": [{"formula": "Na3PS4", "space_group": "P-42_1c", "share_of_atoms": 0.552, "formation_energy_eV_per_atom": -1.055, "structure_is_from": "the Materials Project"}, {"formula": "Pb3P2S8", "space_group": "P2_13", "share_of_atoms": 0.448, "formation_energy_eV_per_atom": -0.543, "structure_is_from": "the Materials Project"}], "energy_above_that_mixture_meV_per_atom": -15}, "measured": ["Measured at an unlisted temperature: a = 19.453 Å and c = 6.172 Å (Aitken and Kanatzidis, Inorganic Chemistry, 2001; COD 4319886). The relaxed volume is 0.9% larger. In the measured cell, the relaxed fractional coordinates put every atom within 0.04 Å of its measured place.", "Measured on Na6Pb3(PS4)4 (β, cubic): band gap 2.57 eV.", "Measured on Na6Pb3(PS4)4 (β (cubic)): density 3.584 g/cm³ (173 K, from X-ray cell).", "Measured on Na6Pb3(PS4)4 (α, trigonal): density 3.439 g/cm³ (173 K, calculated from X-ray cell).", "Measured on Na6Pb3(PS4)4 (β, cubic): density 3.584 g/cm³ (173 K, calculated from X-ray cell).", "Measured: volume 23.25 Å³/atom (293 K, diffraction)."], "notes_on_the_results": {"notes": ["Through its 6 S, Na shares edges with 2 Na, 1 Pb and 2 P, and corners with 6 Na (Na–S–Na 86 to 161°), 3 Pb and 2 P. Through its 6 S, Pb shares edges with 2 Na, 2 Pb and 2 P, and corners with 6 Na and 2 P. Through its 4 S, P1 shares edges with 3 Pb, and corners with 6 Na. Through its 4 S, P2 shares edges with 4 Na and 1 Pb, and corners with 2 Na and 2 Pb.", "The relaxed crystal is itself among the listed phases, one from the Materials Project, and the Materials Project or the COD lists a sample in its space group.", "No moments survive from a start with parallel spins.", "The band gap is direct, at the zone-boundary point k = (0, 1, 0.5). Here k is in the reciprocal axes of the conventional cell."]}, "run_times": {"relaxation_and_ground_state": ["r²SCAN single point, 2 runs (29 atoms): 17 s (8 k-points) and 46 s (16 k-points, spin-polarised) on 4 vCPUs (AMD EPYC).", "r²SCAN single point (29 atoms, 56 k-points): 17 s on 16 vCPUs (AMD EPYC).", "r²SCAN relaxation (29 atoms, 16 k-points, 6 steps): 18 s on 16 vCPUs (AMD EPYC).", "r²SCAN single point with band energies, 3 runs (29 atoms, 16 k-points): from 16 s (bands at 12 k-points) to 29 s (bands at 28 k-points) on 16 vCPUs (AMD EPYC), summing to 63 s.", "r²SCAN+SOC single point with band energies, 2 runs (29 atoms, 8 k-points): 35 s (with a search for the band edges over many further k-points) and 40 s (bands at 9 k-points) on 16 vCPUs (AMD EPYC).", "Together these used 50 vCPU-minutes."]}}